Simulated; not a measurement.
{"formula": "MgAu2Zn3", "space_group": "Immm", "property": "plasma frequency and Fermi velocity", "method": {"name": "r²SCAN", "program": "The DFT code and BoltzTraP2 26.3.1", "known_error": "In our tests on 28 metals, its plasma frequencies missed the measured ones by 13% in the median and were mostly too high, most of all in the magnets Fe and FeSn, at 1.7 and 2.6 times the measured."}, "notes": ["BoltzTraP2 interpolated the bands from 9900 irreducible k-points. The sums over the Fermi surface are at 300 K, without spin–orbit coupling. The plasma frequency is Drude's, unscreened. All electrons are taken to have one mean free path λ, which isn't calculated. Correlations that make electrons heavier are left out."], "caution": "The crystal's structure or ground state is in some doubt; see the notes after the results.", "structure": {"cell": {"a": 3.354, "b": 9.356, "c": 12.911}, "sites": [["Mg", "4i", 0, 0, 0.3589], ["Au", "4g", 0, 0.3524, 0], ["Au", "4j", 0.5, 0, 0.1857], ["Zn", "4h", 0, 0.3642, 0.5], ["Zn", "8l", 0, 0.2191, 0.1749]], "relaxed_in": "r²SCAN", "starting_structure": "a calculated one from the Alexandria database"}, "values": {"plasma_frequency_eV": 6.46, "rms_fermi_velocity_1e5_m_per_s": 9.53, "resistivity_times_mean_free_path_1e-16_ohm_m2": 12.1, "lowest_plasma_frequency_eV": 5.95, "highest_plasma_frequency_eV": 6.81, "resistivity_times_mean_free_path_along_best_axis_1e-16_ohm_m2": 11.1, "resistivity_times_mean_free_path_along_worst_axis_1e-16_ohm_m2": 13.7}, "ground_state": {"method": "r²SCAN", "program": "dft", "energy_above_hull_meV_per_atom": 45, "magnetic_order": "none"}, "notes_on_the_results": {"notes": ["The plasma frequency is 6.81 eV along c, 6.58 along b and 5.95 along a, with a root mean square of 6.46. On their own k-mesh, these sums have 0.30 states per eV and atom at the Fermi level.", "The resistivity times λ is 11.1 × 10⁻¹⁶ Ω m² along c, 11.8 along b and 13.7 along a, with a harmonic mean of 12.1.", "The remaining notes are on the crystal's structure and ground state.", "The crystal's relaxation moved far from the starting structure."]}, "run_times": {"this_property": ["r²SCAN single point with band energies, 20 runs (12 atoms, 216 k-points): from 13 s (bands at 476 k-points) to 57 s (bands at 1,219 k-points) on 16 vCPUs, summing to 12 min.", "BoltzTraP2, band interpolation and Boltzmann transport, 4 runs (12 atoms): from 12 s (7 bands, 476 irreducible k-points) to 21 s (7 bands, 1,219 irreducible k-points) on 4 vCPUs (Intel Xeon), summing to 64 s.", "BoltzTraP2, band interpolation and Boltzmann transport, 2 runs (12 atoms, 7 bands): 49 s (3,376 irreducible k-points) and 6.3 min (9,900 irreducible k-points) on 32 vCPUs (AMD EPYC).", "Together these used 7.0 vCPU-hours."]}}